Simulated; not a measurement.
{"formula": "NaAuUS3", "space_group": "Cmcm", "property": "effective masses", "method": {"name": "r²SCAN without spin–orbit coupling or phonons, as the bare bands' conductivity masses, averaged over each edge's carriers at 300 K", "program": "The DFT code and BoltzTraP2 26.3.1"}, "notes": ["A carrier's mass is the harmonic mean over directions.", "The distance to the next band is the least at one k-point, among the states within 0.1 eV of the edge.", "The masses are averaged over magnetic domains.", "The moments are held in their order, which a real crystal may have lost at 300 K. Another order, even of nearly the same energy, can halve or double a heavy mass.", "Values are capped at 50 mₑ. A heavier mass is only rough, and the interpolation's noise can make it far too light.", "In reality an actinide's 5f bands are much changed by spin–orbit coupling and by correlation, which are left out, so the figures for any edge that is made of them are only a rough guide.", "The remaining notes are on the crystal's structure and ground state.", "A partly filled 5f shell has several states in r²SCAN, and a calculation can end in one that is up to 0.1 eV per atom above the lowest, with another gap and another ranking of the magnetic orders.", "The ground state's moments on uranium are the spins alone, without the orbital moments that spin–orbit coupling brings. The real moments on uranium, and their order, may be quite different, or they may vanish.", "r²SCAN puts the filled 5f levels of uranium too high and the empty ones too low, so the real gap may be much wider than r²SCAN's.", "With spin–orbit coupling a gap in r²SCAN is usually too narrow, so it needn't be nearer the real one than the gap without.", "r²SCAN can choose the wrong magnetic order, or give one to a crystal that really has none."], "caution": "Some of these results are doubtful; see the notes after them.", "structure": {"cell": {"a": 4.151, "b": 13.533, "c": 10.292}, "sites": [["Na", "4c", 0, 0.292, 0.25], ["Au", "4c", 0, 0.6108, 0.25], ["U", "4a", 0, 0, 0], ["S", "4c", 0, 0.9403, 0.25], ["S", "8f", 0, 0.3679, 0.5271]], "relaxed_in": "r²SCAN", "starting_structure": "a calculated one from the Alexandria database"}, "values": {"electron_mass_mₑ": 3.2, "electron_masses_by_direction_mₑ": {"along a": 2.1, "along c": 2.3, "along b": 24}, "electron_density_of_states_mass_mₑ": 4.1, "effective_density_of_conduction_states_at_300_K_per_cm3": 2.1e+20, "distance_to_the_next_conduction_band_of_its_spin_eV": 0.05, "hole_mass_mₑ": 25, "hole_masses_by_direction_mₑ": {"along c": 18, "along a": 22, "along b": "over 50"}, "hole_density_of_states_mass_mₑ": 14, "effective_density_of_valence_states_at_300_K_per_cm3": 1.3e+21, "distance_to_the_next_valence_band_of_its_spin_eV": 0.0}, "ground_state": {"method": "r²SCAN", "program": "dft", "energy_above_hull_meV_per_atom": 52, "magnetic_order": "antiferromagnetic"}, "notes_on_the_results": {"notes": ["Holes: 17.5 mₑ along c, 21.9 along a and 62 along b, with a harmonic mean of 25.2. Their density-of-states mass, with all bands and valleys, is 14.2 mₑ. At the edge's own wavevector, the next band of its spin lies 0.02 eV lower. Among the states within 0.1 eV of the edge, that vertical distance falls to zero.", "HSE06 puts a band edge in another valley, so the masses may differ from these.", "The gap of these bands, 0.77 eV, is well under HSE06's, 2.42, so their edges may be other states than the real ones, or have other shapes.", "The magnetic cell is twice as large as the crystal's primitive cell. That folds the bands, so the next band can be the same one, brought from another wavevector.", "The remaining notes are on the crystal's structure and ground state.", "In its magnetic order, a distortion strains the crystal by up to 0.5% and shifts atoms by up to 0.02 Å, which is averaged out in the structure that is given."], "on_the_method": {"known_error": "We have no test on magnets or on bands as narrow as its electrons' and holes', whose masses depend strongly on the functional, and whose real carriers often hop as small polarons."}}, "run_times": {"this_property": ["r²SCAN single point with band energies, 5 runs (24 atoms, 160 k-points, spin-polarised): from 33 s (bands at 32 k-points) to 4.7 min (bands at 320 k-points) on 16 vCPUs, summing to 9.1 min.", "BoltzTraP2, band interpolation and Boltzmann transport (24 atoms, 20 bands, 398 irreducible k-points): 7 s on 4 vCPUs (AMD EPYC).", "Together these used 2.4 vCPU-hours."]}}